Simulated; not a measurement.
{"formula": "La3Co4Ge4", "space_group": "C2/m", "property": "Bader charges", "method": {"name": "r²SCAN, with Bader's analysis of the density", "program": "our DFT code", "known_error": "In our tests on over 100 crystals, our DFT code's and VASP's mean charges of an element differed by 0.01 e in the median, and by about 0.3 e at most, in perchlorates, where our DFT code's match a calculation with all the electrons."}, "notes": ["Sites are numbered by element in the order of the structure's list, and are given only where an element's atoms differ by 0.05 e or more.", "A Bader charge is not an oxidation state: in a salt it's usually smaller, and in an alloy it also counts how the atoms share the space.", "Our own script averages the atoms' charges, and gives any maximum of the density on a bond between two like atoms of a non-metal or metalloid to those atoms.", "Electrons between the atoms, as in an electride, count as an atom's unless the density has a maximum there.", "The remaining notes are on the crystal's structure and ground state.", "r²SCAN puts the magnetic metals Cr, Fe and Co too low in energy beside many of their compounds, so one that has been made can seem unstable, most of all where that element is among its competing phases.", "r²SCAN can give a metal moments that are too large, or that the real one lacks, and can choose the wrong order."], "caution": "The crystal's structure or ground state is in some doubt; see the notes after the results.", "structure": {"cell": {"a": 24.203, "b": 4.293, "c": 4.265, "beta": 99.23}, "sites": [["La", "2a", 0, 0, 0], ["La", "4i", 0.1541, 0, 0.6698], ["Co", "4i", 0.2486, 0, 0.269], ["Co", "4i", 0.4011, 0, 0.9273], ["Ge", "4i", 0.2987, 0, 0.8066], ["Ge", "4i", 0.4461, 0, 0.4605]], "relaxed_in": "r²SCAN", "starting_structure": "a calculated one from the Open Quantum Materials Database"}, "values": {"mean_charges_e": {"La": 1.49, "Co": -0.29, "Ge": -0.83}, "charges_of_unlike_sites_e": {"Co1": -0.21, "Co2": -0.36, "Ge1": -0.7, "Ge2": -0.97}, "mean_basin_volumes_Å3": {"La": 22.0, "Co": 16.3, "Ge": 21.9}}, "ground_state": {"method": "r²SCAN", "program": "our DFT code", "energy_above_hull_meV_per_atom": 75, "magnetic_order": "antiferromagnetic"}, "notes_on_the_results": {"notes": ["The remaining notes are on the crystal's structure and ground state.", "The crystal's relaxation began in space group Immm with 11 atoms in the primitive cell, and didn't keep that symmetry.", "Another structure of this formula, one from Alexandria in space group I-43m, lies 35 meV per atom below the crystal."]}, "run_times": {"this_property": ["Our DFT code, r²SCAN single point with Bader charges (22 atoms, 240 k-points, spin-polarised): 3.4 min on 16 vCPUs (Intel Xeon)."]}}